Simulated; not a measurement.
{"formula": "Y3NiGa3Sn2", "space_group": "P-62m", "property": "relaxed structure and formation energy", "method": {"name": "r²SCAN", "program": "dft", "known_error": "On alloys and other crystals with few anions or none in our tests, it missed measured formation enthalpies by 0.05 eV per atom and volumes by 1.5% on average. Its competing phases and elements may have used any of our builds. Put on one zero, their energies agreed within 0.13 meV per atom in nine of ten, but about one magnetic run in fifty ended in another state."}, "notes": ["A learned potential took the relaxation's first steps, and DFT finished it. No distortion of lower symmetry was looked for, except any that an order of spins or orbitals brings, so the crystal may be unstable against one.", "The values with spin–orbit coupling rest on a further run, with no atom moved. All the others leave it out.", "The hull is built from a list of measured and predicted phases of these elements, in the same method. Most of those were relaxed by a learned potential and then loosely by DFT, which in a few left the potential's cell as it was.", "In our tests the cohesive energies of 22 transition metals missed by 0.4 eV per atom on average, and a compound carries its elements' errors in proportion.", "The states at the Fermi level are averaged over about 0.1 eV.", "Our list of phases has no other structure of this formula, so none was compared.", "r²SCAN puts grey tin, the reference for Sn, about 0.1 eV per atom too far below white tin, the metal (against the real difference in Mehl et al., arXiv:2010.07168). So a metal's formation energy can be about 0.1 eV too high for each Sn atom, as our fit to measured intermetallics also finds, with a wide scatter. That changes its energy above the hull only where elemental Sn is a competing phase."], "values": {"formation_energy_eV_per_atom": -0.665, "energy_above_hull_meV_per_atom": 75, "cohesive_energy_eV_per_atom": 4.23, "band_gap_eV": 0.0, "states_at_fermi_level_per_eV_per_atom": 0.53, "unenhanced_sommerfeld_coefficient_mJ_per_K2_per_mol_of_atoms": 1.24, "density_g_per_cm3": 6.6, "volume_Å3_per_atom": 21.58, "magnetic_order": "none", "formation_energy_with_spin_orbit_eV_per_atom": -0.666, "band_gap_with_spin_orbit_eV": 0.0, "states_at_fermi_level_with_spin_orbit_per_eV_per_atom": 0.53, "dimensions_of_bonding": 3, "is_polar": false, "nearest_neighbours_Å": {"Ni–Ga": 2.65, "Y–Ni": 2.73, "Ga–Sn": 2.94}, "neighbours": {"Y": "1 Ni at 2.73 Å, 4 Sn at 3.12 Å and 4 Ga at 3.19 Å", "Ni": "6 Ga at 2.65 Å and 3 Y at 2.73 Å", "Ga": "2 Ni at 2.65 Å, 2 Ga at 2.73 Å, 2 Sn at 2.94 Å and 4 Y at 3.19 Å", "Sn": "3 Ga at 2.94 Å and 6 Y at 3.12 Å"}, "shortest_distances_of_other_pairs_Å": {"Y–Y": 3.95}, "lowest_mixture_of_other_formulas": [{"formula": "YNiGa2", "space_group": "Cmmm", "share_of_atoms": 0.444, "formation_energy_eV_per_atom": -0.708, "structure_is_by_analogy": true}, {"formula": "YSn", "space_group": "Cmcm", "share_of_atoms": 0.222, "formation_energy_eV_per_atom": -0.853, "structure_is_by_analogy": true}, {"formula": "YGa2", "space_group": "P6/mmm", "share_of_atoms": 0.167, "formation_energy_eV_per_atom": -0.773, "structure_is_from": "the Materials Project"}, {"formula": "YSn2", "space_group": "Cmcm", "share_of_atoms": 0.167, "formation_energy_eV_per_atom": -0.639, "structure_is_from": "the Materials Project"}], "energy_above_that_mixture_meV_per_atom": 75}, "structure": {"cell": {"a": 7.264, "c": 4.251}, "sites": [["Y", "3f", 0.3757, 0, 0], ["Ni", "1a", 0, 0, 0], ["Ga", "3g", 0.7829, 0, 0.5], ["Sn", "2d", "1/3", "2/3", 0.5]], "relaxed_in": "r²SCAN", "before_relaxation": {"source": "a calculated one from the Alexandria database", "space_group": "P-62m", "cell": {"a": 7.306, "c": 4.275}, "sites": [["Y", "3f", 0.3783, 0, 0], ["Ni", "1a", 0, 0, 0], ["Ga", "3g", 0.7803, 0, 0.5], ["Sn", "2d", "1/3", "2/3", 0.5]]}}, "notes_on_the_results": {"notes": ["The formation energy is relative to hcp Y (ferromagnetic in r²SCAN, unlike the real metal; the moments lower that metal by about 40 meV per Y atom), ferromagnetic fcc Ni, α-Ga and grey Sn.", "The YNiGa₂ in the mixture lies 14 meV per atom below a measured form, which is in space group Cmcm (COD 1523101).", "No lower state came from starting with parallel or opposed spins. The first, coarse run had moments, which died in the relaxation."]}, "run_times": {"relaxation_and_ground_state": ["The learned potential PET-OMat, first guess at the structure, which DFT may not use (9 atoms): 11 s on 4 vCPUs (AMD EPYC).", "r²SCAN single point, 8 runs: from 10 s (9 atoms, 200 k-points, light settings) to 39 s (18 atoms, 100 k-points, spin-polarised, light settings) on 4 vCPUs (AMD EPYC), summing to 2.9 min.", "r²SCAN single point, 2 runs (18 atoms, 144 k-points, spin-polarised, light settings): 30 to 34 s each on 16 vCPUs (AMD EPYC).", "r²SCAN relaxation, 2 runs (9 atoms, 225 k-points, spin-polarised, 5 steps): 17 to 18 s each on 16 vCPUs (AMD EPYC).", "r²SCAN single point with band energies (9 atoms, 324 k-points, bands at 120 k-points): 11 s on 16 vCPUs (AMD EPYC).", "r²SCAN single point with density of states (9 atoms, 112 k-points, 896-point k-mesh for the density of states): 23 s on 4 vCPUs (AMD EPYC).", "r²SCAN+SOC single point with density of states (9 atoms, 112 k-points, 896-point k-mesh for the density of states): 24 s on 16 vCPUs (AMD EPYC).", "Together these used 50 vCPU-minutes."]}}